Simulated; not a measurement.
{"formula": "CrMnRuSi", "space_group": "F-43m", "property": "Bader charges", "method": {"name": "r²SCAN, with Bader's analysis of the density", "program": "our DFT code", "known_error": "In our tests on over 100 crystals, our DFT code's and VASP's mean charges of an element differed by 0.01 e in the median, and by about 0.3 e at most, in perchlorates, where our DFT code's match a calculation with all the electrons."}, "notes": ["A Bader charge is not an oxidation state: in a salt it's usually smaller, and in an alloy it also counts how the atoms share the space.", "Our own script averages the atoms' charges, and gives any maximum of the density on a bond between two like atoms of a non-metal or metalloid to those atoms.", "Electrons between the atoms, as in an electride, count as an atom's unless the density has a maximum there.", "The remaining notes are on the crystal's structure and ground state.", "r²SCAN can give a metal moments that are too large, or that the real one lacks, and can choose the wrong order."], "values": {"mean_charges_e": {"Cr": 0.57, "Mn": 0.55, "Ru": -0.99, "Si": -0.14}, "mean_basin_volumes_Å3": {"Cr": 10.7, "Mn": 10.3, "Ru": 16.9, "Si": 13.2}}, "structure": {"cell": {"a": 5.893}, "sites": [["Cr", "4a", 0, 0, 0], ["Mn", "4c", 0.25, 0.25, 0.25], ["Ru", "4b", 0.5, 0.5, 0.5], ["Si", "4d", 0.75, 0.75, 0.75]], "relaxed_in": "r²SCAN", "starting_structure": "a calculated one from the Open Quantum Materials Database"}, "ground_state": {"method": "r²SCAN", "program": "our DFT code", "energy_above_hull_meV_per_atom": 0, "magnetic_order": "ferrimagnetic"}, "run_times": {"this_property": ["Our DFT code, r²SCAN single point with Bader charges (4 atoms, 16×16×16 k-mesh, spin-polarised): 49 s on 4 vCPUs (AMD EPYC)."]}}